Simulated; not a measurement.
{"formula": "Rb3Np2PuS6", "space_group": "C2/m", "property": "refractive index and optical absorption", "method": {"name": "r²SCAN+rVV10 by independent particles, moved to HSE06's gap, without excitons, local fields, phonons or spin–orbit coupling", "program": "dft", "known_error": "We have no test on magnets, and in our tests on 54 other crystals with direct gaps over 1.2 eV, it missed the refractive index measured below the gap by 3% on average."}, "notes": ["Spin–orbit coupling, which is left out, splits a partly filled f shell, and may change the gap and this spectrum markedly.", "The onsets share the error of HSE06's gap. We have no test on such magnets, and in our tests on four magnetic dioxides of actinides HSE06 missed the measured gap by 0.3 eV on average.", "Coordinates of k are in the reciprocal axes of the conventional cell.", "The remaining notes are on the crystal's structure and ground state.", "A partly filled 5f shell has several states in r²SCAN, and a calculation can end in one that is up to 0.1 eV per atom above the lowest, with another gap and another ranking of the magnetic orders.", "The ground state's moments on neptunium and plutonium are the spins alone, without the orbital moments that spin–orbit coupling brings. The real moments on neptunium and plutonium, and their order, may be quite different, or they may vanish.", "r²SCAN puts the filled 5f levels of neptunium and plutonium too high and the empty ones too low, so the real gap may be much wider than r²SCAN's.", "With spin–orbit coupling a gap in r²SCAN+rVV10 is usually too narrow, so it needn't be nearer the real one than the gap without.", "r²SCAN+rVV10 can choose the wrong magnetic order, or give one to a crystal that really has none."], "structure": {"cell": {"a": 7.216, "b": 12.477, "c": 7.964, "beta": 107.62}, "sites": [["Rb", "2a", 0, 0, 0], ["Rb", "4g", 0, 0.3334, 0], ["Np", "4h", 0, 0.1664, 0.5], ["Pu", "2d", 0, 0.5, 0.5], ["S", "4i", 0.2323, 0, 0.6967], ["S", "8j", 0.2316, 0.3335, 0.6962]], "relaxed_in": "r²SCAN+rVV10", "starting_structure": "a calculated one from the Alexandria database"}, "values": {"refractive_index_at_long_wavelengths": 2.45, "electronic_permittivity": 6.04, "refractive_index_at_589_nm": 2.23, "refractive_index_at_589_nm_by_polarisation": {"along a": 2.2, "along b": 2.25, "perpendicular to the ab plane": 2.25}, "birefringence_at_long_wavelengths": 0.5, "birefringence_at_589_nm": 0.051, "abbe_number": null, "onset_of_direct_absorption_at_1_per_μm_eV": 1.66, "onset_above_band_gap_eV": 0.23, "onset_of_direct_absorption_at_10_per_μm_eV": 1.7, "direct_absorption_at_589_nm_per_μm": 12, "efficiency_of_an_ideal_solar_cell_0.5_μm_thick_by_direct_absorption_percent": 24.7}, "ground_state": {"method": "r²SCAN+rVV10", "program": "dft", "energy_above_hull_meV_per_atom": 0, "magnetic_order": "ferromagnetic", "kind_of_order_is_decided_in_this_method": false}, "notes_on_the_results": {"notes": ["Every transition is moved up by 0.91 eV, which makes the least direct gap 1.66 eV, as in HSE06. The band gap in HSE06 is 1.43 eV, and without phonons nothing is absorbed between the two.", "The transition across r²SCAN+rVV10's least direct gap, at a point near k = (0.48, 0.41, −0.45), is weak: its Kane energy 2|p|²/m is 0.17 eV, as a mean over polarisations. The first transition at that point whose mean Kane energy is 1 eV or more lies 2.81 eV higher. But absorption is strong just above that gap, so the transition across the least direct gap doesn't describe the edge.", "Some polarisation reaches 1 per μm at 1.66 eV, and at 1.90 eV all of them do, a spread of 0.24 eV. The first polarisation lies along a and the last perpendicular to the ab plane, 87° apart.", "Up to 9 eV, the mean ε₂, smoothed by 0.1 eV, has peaks of 6.7 at 1.9 eV, 5.2 at 6.2 eV and 6.4 at 8.8 eV.", "Light of 589 nm lies above the direct gap, so the index there is the real part of a complex one, which we haven't tested and which can change fast with the wavelength. The mean index doesn't rise from 656 nm to 486, where it is 2.80 and 2.08, so it has no Abbe number.", "The mean indices, the absorption, its onsets and the efficiency are from n and k averaged over the three principal polarisations, whose permittivities are the eigenvalues of the complex tensor. The electronic permittivity is the mean of those eigenvalues in the static limit, and so needn't be the mean index squared. At 589 nm the three polarisations have indices of 2.20, 2.25 and 2.25, and coefficients 4πk/λ of 16, 19 and 1.6 per μm. The onsets that are given for single polarisations are for linear ones, which needn't be these. Where the polarisations differ much, a real film or powder can be far from their mean, depending on its grains' size and orientation.", "Sunlight (AM1.5G) offers 31.6 mA/cm² above the band gap of 1.43 eV, of which a film 500 nm thick on a mirror, with no reflection at its front, absorbs 23.8 by direct transitions. With only the radiative loss of a perfect absorber with that gap, a film's efficiency would be 24.7%. That is as uncertain as the absorption near the edge.", "The shift exceeds the gap that it corrects, so the strength of the absorption near the edge is uncertain. Where that absorption is strong, the index is uncertain too, even at long wavelengths. A first run for the spectrum, which isn't listed, settled in another electronic state. It was repeated from the ground state's saved density, and its time includes finding that density again. That density is from an SCF without the optical output, with a smearing of 0.05 eV, starting moments of up to 4.81 μB (the ground state's reach 4.81) and the setting mixing: {negative_modes: turned}. The listed iterations are the optical run's alone. In a magnet one shift for all transitions is crude, and those within an ion's own shell, which colour many such crystals, are missing. With Np and Pu, spin–orbit coupling could lower the edge by anything from almost nothing to about 1.2 eV, and no value from this spectrum is corrected for that. If p, d or f levels of Np and Pu form a band edge, spin–orbit coupling mixes them, which can brighten a weak or forbidden transition, though not one that parity forbids, and can shrink the spread between polarisations. r²SCAN+rVV10 misplaces the f levels of Np and Pu, so the transitions from or to them are unreliable.", "The remaining notes are on the crystal's structure and ground state.", "A run with spin–orbit coupling can settle in several states, so it was started both afresh and from the saved density of a run without the coupling. The start from the density gives the values with the coupling, since it ended 17 meV per Np or Pu atom below the fresh start, which had a gap of 0.41 eV. These starts can't rule out a still lower state. Each run that read the density was on the DFT code, and its time includes a repeat of the run that saved it."]}, "run_times": {"this_property": ["HSE06 single point with band energies, 2 runs (12 atoms, 3×3×3 k-mesh, bands at 10 k-points, spin-polarised): 13 to 32 min each on 16 vCPUs.", "PBEsol+U single point, 2 runs (12 atoms, 8 k-points, spin-polarised): 15 s to 2.1 min each on 4 vCPUs (Intel Xeon).", "PBEsol+U search for the lowest filling of the orbitals (12 atoms, 8 k-points, spin-polarised, light settings): 5.5 min on 4 vCPUs (Intel Xeon).", "r²SCAN+rVV10 single point with independent-particle optics, 2 runs (12 atoms, 120 k-points, spin-polarised): 5.3 min (1 k-point for the optics, 56 empty bands) and 20 min (97 empty bands, k·p interpolation between the k-points) on 16 vCPUs (Intel Xeon).", "Together these used 19 vCPU-hours."]}}